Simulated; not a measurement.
{"formula": "ScNi2Sn3", "space_group": "I4/mmm", "property": "plasma frequency and Fermi velocity", "method": {"name": "r²SCAN", "program": "The DFT code and BoltzTraP2 26.3.1", "known_error": "In our tests on 28 metals, its plasma frequencies missed the measured ones by 13% in the median and were mostly too high, most of all in the magnets Fe and FeSn, at 1.7 and 2.6 times the measured."}, "notes": ["BoltzTraP2 interpolated the bands from 1368 irreducible k-points. The sums over the Fermi surface are at 300 K, without spin–orbit coupling. The plasma frequency is Drude's, unscreened. All electrons are taken to have one mean free path λ, which isn't calculated. Correlations that make electrons heavier are left out.", "The remaining notes are on the crystal's structure and ground state.", "r²SCAN puts grey tin, the reference for Sn, about 0.1 eV per atom too far below white tin, the metal (against the real difference in Mehl et al., arXiv:2010.07168). So a metal's formation energy can be about 0.1 eV too high for each Sn atom, as our fit to measured intermetallics also finds, with a wide scatter. That changes its energy above the hull only where elemental Sn is a competing phase."], "structure": {"cell": {"a": 4.338, "c": 25.363}, "sites": [["Sc", "4e", 0, 0, 0.1657], ["Ni", "4d", 0, 0.5, 0.25], ["Ni", "4e", 0, 0, 0.3961], ["Sn", "4e", 0, 0, 0.3008], ["Sn", "8g", 0, 0.5, 0.0576]], "relaxed_in": "r²SCAN", "starting_structure": "a guess, made by putting other elements into a structure that a learned potential had relaxed, and scaling its cell"}, "values": {"plasma_frequency_eV": 4.22, "rms_fermi_velocity_1e5_m_per_s": 5.32, "resistivity_times_mean_free_path_1e-16_ohm_m2": 15.6, "lowest_plasma_frequency_eV": 3.08, "highest_plasma_frequency_eV": 4.69, "resistivity_times_mean_free_path_along_best_axis_1e-16_ohm_m2": 12.8, "resistivity_times_mean_free_path_along_worst_axis_1e-16_ohm_m2": 28.4}, "ground_state": {"method": "r²SCAN", "program": "dft", "energy_above_hull_meV_per_atom": 106, "magnetic_order": "none"}, "notes_on_the_results": {"notes": ["The plasma frequency is 4.69 eV in the ab plane and 3.08 along c, with a root mean square of 4.22. On their own k-mesh, these sums have 0.48 states per eV and atom at the Fermi level.", "The resistivity times λ is 12.8 × 10⁻¹⁶ Ω m² in the ab plane and 28.4 along c, with a harmonic mean of 15.6."]}, "run_times": {"this_property": ["r²SCAN single point with band energies (12 atoms, 243 k-points, bands at 45 k-points): 16 s on 4 vCPUs (AMD EPYC).", "r²SCAN single point with band energies, 9 runs (12 atoms, 243 k-points): from 6 s (bands at 108 k-points) to 63 s (bands at 684 k-points) on 16 vCPUs, summing to 4.0 min.", "BoltzTraP2, band interpolation and Boltzmann transport, 5 runs (12 atoms, 8 bands): from 3 s (45 irreducible k-points) to 15 s (1,368 irreducible k-points) on 4 vCPUs (AMD EPYC), summing to 32 s.", "Together these used 68 vCPU-minutes."]}}